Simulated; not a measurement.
{"material": "amorphous SiO₂/largely crystalline HfO₂ with an oxide layer of 50% Be and 50% P", "family": "dipole layers between amorphous silica and largely crystalline hafnia", "design": {"dopant": "Be", "codopant": "P", "share": 50}, "added_cations_1e14_per_cm2": {"Be": 3.63, "P": 3.63}, "method": "Learned potentials made this structure. NEP89 quenched the two films, and PET-MAD relaxed them, and then, with every mass set to 25 u, melted the middle of the stack at 5000 K, held it at 3200 K for 4.5 ps, cooled it to 1400 K in 9 ps and then to 100 K, and relaxed it. r²SCAN at 500 eV (PAW, Γ point, dipole correction) then relaxed it for up to 12 steps, towards 0.12 eV/Å. Atoms tagged 0 stayed where the potentials put them, and those tagged 2 moved as one body. The undoped stacks' and crystalline oxides' values were calculated beforehand in the DFT code, with the same PAW files. A threshold shift is the vacuum step of a blank, which is the same stack with a layer of HfO₂, less this stack's. In trials with P alone, no chain of bonds joined the silica to the hafnia in 3 of 16 cells. The shift of such a cell is that of two separate faces with the oxide between them, and not of a bonded gate stack.", "check_against_measurements": "This method missed its check: for six elements, differences between mean shifts were 0.32 V off, where 0.25 was allowed and predicting no change gives 0.44. That supports a large change's direction, and not its size. The other quantities are unchecked. No measured shift was compared for Be. No measured shift was compared for P.", "limits": "There is no silicon channel, gate metal or fixed charge, and the layer was put at the interface by hand. The potentials have no explicit long-range electrostatics. PET-MAD's energies favour large dipoles more than r²SCAN's do, so it probably exaggerates differences between layers. The slab's free faces can set its gap. The melt's height is fixed by an assumed volume for each oxide, which the added thickness mostly repeats.", "note": "This is one small glass. Its step scatters from glass to glass by 0.6 to 1.2 V, depending on the layer, so only the mean of many is a prediction. A state's shares are as the DFT code divides it among the atoms, and another division would give other shares.", "zero_of_the_shifts": "The blank only adds HfO₂ to HfO₂, which should shift nothing, yet its vacuum step lies 0.26 ± 0.05 V from that of the stack with no layer, for an unknown cause. So the zero of these shifts is unsure by about that much, and those from the blank were mostly more negative than the measured ones. This layer's mean shift is negative from the blank and positive from the stack with no layer, so the calculation doesn't show which way it moves a threshold.", "threshold_shift_of_all_cells_V": {"mean": -0.254, "standard_error": 0.106, "cells": 126, "mean_from_the_stack_with_no_layer": 0.026}, "r2SCAN": {"vacuum_step_hafnia_less_silica_eV": 0.953, "slab_gap_eV": 3.289, "highest_filled_state_shares": {"O": 0.95, "Si": 0.0, "Hf": 0.05, "Be": 0.0, "P": 0.0}, "lowest_empty_state_shares": {"O": 0.72, "Si": 0.26, "Hf": 0.01, "Be": 0.01, "P": 0.0}, "threshold_shift_V": -2.098, "largest_force_left_eV_per_angstrom": 0.075, "dopants": {"Be": {"effective_coordination_number": 2.97, "oxygen_bond_angstrom": 1.559, "share_of_its_oxygens_on_Si": 0.27, "share_of_its_oxygens_on_Hf": 0.36}, "P": {"effective_coordination_number": 3.97, "oxygen_bond_angstrom": 1.537, "share_of_its_oxygens_on_Si": 0.12, "share_of_its_oxygens_on_Hf": 0.62}}, "Si_O_Si_bridges": 43, "oxygens_on_one_Si": 10, "O_O_bonds": 0}, "structure_from_the_learned_potentials": {"cell_angstrom": [10.5, 10.5, 29.0], "elements": "O O O O O O O O O Si O O Si Si O Si Si Si O O O O O O O Si O O O O O Si O O O O O O O O O O Si Si Si O Si O O O Si O O O Si Si O O Si Si Si O Si O Si Si O O Si O Si Si O Hf O O Hf Hf Hf O O Hf Hf O O O O Hf O O O O Hf Hf Hf Hf Hf O O O O Hf Hf O O O Hf O Hf O O O Hf Hf O O Hf O O Hf O Hf O O O Hf Hf O O O O O O Hf O O O O O O O O O O Be O O P P O O P O O Be O Be O O Be O O O O P O", "tags": "0110111011010100010100100010011100100001110011011111110100010000010011112111221212211112112211111122211222221222112122222212122111112212221211111111111111111111111111", "positions_angstrom": [[2.528, 2.356, 7.823], [2.659, 8.456, 11.221], [9.512, 0.826, 10.251], [9.384, 2.866, 5.55], [1.285, 2.4, 10.187], [0.814, 4.778, 11.573], [7.998, 1.381, 14.709], [5.701, 1.542, 8.208], [5.288, 1.829, 10.799], [1.644, 8.118, 9.903], [9.777, 0.232, 5.82], [0.658, 7.052, 10.53], [1.121, 2.605, 8.597], [8.635, 1.926, 10.976], [4.651, 5.591, 5.28], [5.046, 5.304, 8.434], [5.757, 1.38, 6.595], [9.804, 9.826, 9.828], [10.267, 6.33, 7.636], [7.579, 2.538, 9.925], [6.161, 8.542, 7.938], [0.676, 4.146, 8.44], [4.61, 8.189, 12.809], [8.3, 8.687, 6.268], [2.06, 7.514, 8.421], [2.782, 2.344, 6.204], [3.844, 0.156, 12.075], [6.246, 7.569, 5.495], [6.214, 5.723, 7.403], [9.0, 8.928, 10.915], [0.904, 9.545, 9.842], [10.239, 5.85, 11.065], [2.756, 3.814, 5.516], [6.211, 10.37, 6.121], [4.284, 3.015, 12.857], [10.495, 1.789, 7.755], [9.468, 9.701, 8.274], [2.093, 6.323, 6.111], [4.251, 1.66, 5.982], [5.098, 9.046, 10.291], [9.661, 2.937, 11.668], [7.177, 7.354, 10.14], [6.706, 8.83, 6.441], [8.045, 3.649, 6.136], [4.152, 9.123, 11.594], [5.804, 1.025, 13.427], [3.29, 5.213, 6.099], [7.106, 7.89, 12.7], [1.699, 2.665, 12.756], [4.819, 6.636, 9.333], [4.708, 1.522, 12.264], [5.496, 4.008, 9.303], [7.203, 7.093, 17.874], [9.122, 6.537, 12.002], [1.117, 7.121, 7.15], [7.714, 3.4, 18.224], [1.428, 1.684, 5.555], [7.371, 4.934, 5.308], [9.78, 4.975, 8.402], [0.78, 3.139, 11.568], [6.162, 5.963, 5.797], [6.855, 2.518, 6.16], [9.676, 9.382, 6.704], [8.59, 4.231, 7.576], [10.389, 1.69, 6.124], [5.852, 7.899, 9.389], [3.717, 4.89, 7.629], [0.492, 8.458, 6.458], [5.78, 7.142, 13.336], [9.293, 5.255, 9.886], [6.003, 2.483, 9.503], [8.094, 7.681, 11.452], [3.551, 9.053, 23.72], [1.772, 4.973, 19.283], [0.043, 5.494, 20.074], [0.314, 0.987, 17.718], [1.802, 2.653, 23.29], [1.802, 7.902, 23.287], [9.934, 5.295, 16.532], [7.053, 6.612, 23.656], [3.598, 4.981, 20.068], [3.551, 5.238, 22.189], [5.302, 7.901, 23.288], [0.08, 10.332, 19.997], [8.241, 5.539, 15.677], [2.9, 1.083, 17.611], [6.987, 5.545, 20.006], [0.055, 10.488, 22.189], [1.807, 4.621, 17.202], [2.718, 4.726, 14.225], [0.049, 3.803, 23.713], [5.3, 9.368, 21.9], [1.721, 0.849, 19.47], [9.351, 1.148, 16.324], [5.351, 4.716, 19.135], [10.214, 9.197, 18.244], [1.518, 2.581, 16.866], [10.059, 6.971, 17.781], [0.052, 6.614, 23.656], [3.553, 1.363, 23.662], [1.802, 4.117, 21.898], [6.472, 6.051, 16.406], [5.456, 1.332, 19.678], [8.804, 9.372, 21.896], [1.804, 1.39, 21.708], [8.805, 6.643, 21.702], [8.802, 2.651, 23.282], [0.053, 9.055, 23.714], [6.976, 9.084, 18.319], [7.049, 3.801, 23.709], [5.298, 1.389, 21.702], [7.053, 1.362, 23.653], [8.779, 6.402, 19.479], [3.151, 8.382, 17.409], [5.302, 6.64, 21.704], [2.587, 9.47, 15.749], [5.3, 2.652, 23.283], [8.801, 4.12, 21.895], [8.807, 1.392, 21.7], [0.051, 5.237, 22.188], [1.804, 6.639, 21.704], [7.052, 10.485, 22.187], [6.746, 10.383, 19.85], [3.552, 3.804, 23.715], [5.014, 8.8, 17.85], [7.051, 5.237, 22.187], [3.552, 10.486, 22.193], [3.706, 2.732, 16.113], [5.417, 1.081, 17.455], [2.492, 6.688, 18.296], [1.78, 9.33, 18.444], [3.65, 0.423, 20.042], [1.805, 9.366, 21.896], [8.803, 7.904, 23.284], [8.68, 8.429, 19.395], [3.552, 6.612, 23.659], [0.052, 1.362, 23.659], [5.299, 4.118, 21.893], [1.157, 1.068, 15.209], [7.052, 9.053, 23.713], [8.168, 2.045, 17.556], [1.522, 2.884, 18.991], [10.223, 3.162, 16.174], [5.831, 7.206, 14.943], [5.56, 4.107, 13.046], [0.615, 5.891, 15.004], [6.868, 3.269, 13.379], [7.173, 1.781, 13.517], [2.074, 6.062, 14.576], [8.909, 4.52, 18.306], [4.64, 5.662, 17.458], [4.173, 1.942, 17.316], [4.311, 2.883, 18.59], [1.287, 9.553, 13.646], [1.889, 8.376, 12.891], [7.874, 1.226, 12.239], [3.051, 5.742, 17.087], [8.462, 9.954, 17.278], [0.044, 9.526, 15.913], [2.823, 3.476, 13.333], [2.889, 6.671, 15.764], [2.102, 6.987, 13.372], [5.552, 5.602, 12.904], [6.748, 2.992, 19.527], [1.296, 10.021, 15.127], [6.539, 4.183, 17.393]]}, "structure_after_r2SCAN": {"cell_angstrom": [10.5, 10.5, 29.0], "elements": "O O O O O O O O O Si O O Si Si O Si Si Si O O O O O O O Si O O O O O Si O O O O O O O O O O Si Si Si O Si O O O Si O O O Si Si O O Si Si Si O Si O Si Si O O Si O Si Si O Hf O O Hf Hf Hf O O Hf Hf O O O O Hf O O O O Hf Hf Hf Hf Hf O O O O Hf Hf O O O Hf O Hf O O O Hf Hf O O Hf O O Hf O Hf O O O Hf Hf O O O O O O Hf O O O O O O O O O O Be O O P P O O P O O Be O Be O O Be O O O O P O", "tags": "0110111011010100010100100010011100100001110011011111110100010000010011112111221212211112112211111122211222221222112122222212122111112212221211111111111111111111111111", "positions_angstrom": [[2.528, 2.356, 7.823], [2.676, 8.344, 11.159], [9.486, 0.799, 10.217], [9.384, 2.866, 5.55], [1.261, 2.376, 10.18], [0.779, 4.706, 11.578], [7.895, 1.245, 14.594], [5.701, 1.542, 8.208], [5.248, 1.777, 10.745], [1.62, 8.068, 9.904], [9.777, 0.232, 5.82], [0.643, 6.983, 10.507], [1.121, 2.605, 8.597], [8.594, 1.881, 10.95], [4.651, 5.591, 5.28], [5.046, 5.304, 8.434], [5.757, 1.38, 6.595], [9.785, 9.792, 9.84], [10.267, 6.33, 7.636], [7.562, 2.54, 9.901], [6.161, 8.542, 7.938], [0.676, 4.146, 8.44], [4.554, 8.119, 12.784], [8.3, 8.687, 6.268], [2.06, 7.514, 8.421], [2.782, 2.344, 6.204], [3.759, 0.087, 11.981], [6.246, 7.569, 5.495], [6.214, 5.723, 7.403], [8.965, 8.893, 10.909], [0.877, 9.492, 9.869], [10.223, 5.799, 11.08], [2.756, 3.814, 5.516], [6.211, 10.37, 6.121], [4.207, 2.922, 12.768], [10.495, 1.789, 7.755], [9.468, 9.701, 8.274], [2.093, 6.323, 6.111], [4.251, 1.66, 5.982], [5.134, 9.018, 10.302], [9.615, 2.872, 11.667], [7.201, 7.302, 10.087], [6.706, 8.83, 6.441], [8.045, 3.649, 6.136], [4.131, 9.056, 11.565], [5.717, 0.912, 13.334], [3.29, 5.213, 6.099], [7.034, 7.806, 12.644], [1.624, 2.545, 12.762], [4.812, 6.636, 9.321], [4.633, 1.439, 12.19], [5.483, 4.004, 9.296], [7.057, 6.717, 17.685], [9.109, 6.503, 12.001], [1.117, 7.121, 7.15], [7.546, 3.034, 18.038], [1.428, 1.684, 5.555], [7.371, 4.934, 5.308], [9.78, 4.975, 8.402], [0.732, 3.069, 11.582], [6.162, 5.963, 5.797], [6.855, 2.518, 6.16], [9.676, 9.382, 6.704], [8.59, 4.231, 7.576], [10.389, 1.69, 6.124], [5.867, 7.88, 9.386], [3.717, 4.89, 7.629], [0.492, 8.458, 6.458], [5.711, 7.024, 13.263], [9.282, 5.218, 9.886], [5.989, 2.479, 9.501], [8.072, 7.629, 11.438], [3.376, 8.635, 23.513], [1.609, 4.672, 19.13], [-0.156, 5.099, 19.875], [0.174, 0.685, 17.566], [1.627, 2.234, 23.082], [1.628, 7.483, 23.08], [9.774, 4.96, 16.346], [6.879, 6.194, 23.449], [3.441, 4.581, 19.875], [3.376, 4.819, 21.982], [5.127, 7.482, 23.081], [-0.081, 9.951, 19.794], [8.096, 5.209, 15.465], [2.74, 0.772, 17.41], [6.824, 5.156, 19.801], [-0.119, 10.069, 21.982], [1.657, 4.348, 17.038], [2.717, 4.583, 14.152], [-0.125, 3.385, 23.506], [5.126, 8.949, 21.693], [1.552, 0.513, 19.283], [9.256, 0.816, 16.182], [5.181, 4.347, 18.943], [10.06, 8.826, 18.078], [1.389, 2.307, 16.718], [9.924, 6.617, 17.59], [-0.122, 6.195, 23.449], [3.378, 0.945, 23.455], [1.628, 3.698, 21.691], [6.329, 5.687, 16.238], [5.279, 0.949, 19.487], [8.629, 8.953, 21.689], [1.629, 0.972, 21.501], [8.63, 6.224, 21.495], [8.627, 2.232, 23.075], [-0.122, 8.636, 23.507], [6.85, 8.726, 18.124], [6.874, 3.383, 23.502], [5.124, 0.97, 21.495], [6.878, 0.943, 23.446], [8.6, 6.022, 19.299], [3.017, 8.068, 17.252], [5.127, 6.221, 21.497], [2.48, 9.21, 15.574], [5.125, 2.233, 23.076], [8.626, 3.702, 21.688], [8.633, 0.973, 21.493], [-0.123, 4.818, 21.98], [1.63, 6.22, 21.497], [6.877, 10.067, 21.98], [6.583, 10.016, 19.641], [3.377, 3.386, 23.508], [4.874, 8.461, 17.702], [6.876, 4.818, 21.98], [3.377, 10.068, 21.986], [3.558, 2.42, 15.914], [5.259, 0.734, 17.205], [2.375, 6.388, 18.193], [1.62, 9.016, 18.231], [3.477, 0.048, 19.826], [1.63, 8.947, 21.689], [8.628, 7.485, 23.077], [8.513, 8.056, 19.203], [3.377, 6.194, 23.452], [-0.122, 0.944, 23.452], [5.125, 3.7, 21.686], [1.027, 0.813, 15.068], [6.878, 8.634, 23.506], [8.043, 1.679, 17.405], [1.375, 2.577, 18.812], [10.093, 2.855, 16.011], [5.736, 6.995, 14.86], [5.485, 4.018, 12.919], [0.494, 5.601, 14.809], [6.777, 3.162, 13.268], [7.081, 1.675, 13.425], [1.956, 5.86, 14.47], [8.73, 4.174, 18.084], [4.478, 5.307, 17.26], [4.025, 1.601, 17.103], [4.166, 2.518, 18.387], [1.204, 9.367, 13.469], [1.871, 8.191, 12.818], [7.78, 1.134, 12.136], [2.897, 5.46, 16.975], [8.338, 9.596, 17.081], [-0.069, 9.245, 15.71], [2.776, 3.318, 13.33], [2.7, 6.478, 15.689], [2.027, 6.798, 13.273], [5.491, 5.512, 12.729], [6.574, 2.625, 19.33], [1.193, 9.774, 14.974], [6.38, 3.803, 17.18]]}, "run_times": ["melt and quench of 2 cells with the learned potential PET-MAD, 64 runs (166 atoms): 2,256 to 5,092 s each on 4 vCPUs (AMD EPYC, Intel Xeon).", "r²SCAN relaxation, 126 runs (166 atoms): 120 to 810 s each on 16 vCPUs (AMD EPYC, Intel Xeon).", "HSE06 single point, 4 runs (166 atoms): 592 to 668 s each on 16 vCPUs (AMD EPYC, Intel Xeon)."]}